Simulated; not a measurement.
{"material": "amorphous W₆₂Zr₂₁N₁₇", "nominal_atomic_percent": {"N": 17.0, "W": 62.0, "Zr": 21.0}, "how_its_cells_were_made": "The learned potential PET-MAD-S 1.6 cooled 6 melts of about 100 atoms (starting temperature 4400 to 4500 K) at 97 to 300 K/ps, with its pressure corrected to DFT's, to 45% of their starting temperature, and then to 300 K in a few ps. VASP, in r²SCAN at one k-point, without spin, then relaxed each glass's atoms and volume at 0 K. Springs keep nitrogen atoms from pairing while a cell is hot, so a real melt might lose that nitrogen as gas. So fast a quench leaves more disorder than a real glass has, and the composition may really crystallise or unmix.", "cell": "Number 4 of 6. One cell's values scatter about the glass's.", "atoms_in_the_cell": {"N": 16, "W": 61, "Zr": 21}, "structure": {"method": "A learned potential's quench, relaxed in r²SCAN by VASP.", "cubic_cell_side_angstrom": 11.617, "positions_angstrom": {"N": [[6.52, 2.96, 10.83], [0.39, 4.58, 1.65], [1.16, 6.47, 7.86], [2.47, 3.41, 9.97], [10.03, 1.42, 6.05], [9.28, 3.87, 1.58], [8.61, 9.2, 4.36], [7.21, 7.22, 7.69], [10.81, 1.39, 9.1], [7.82, 10.88, 6.48], [7.68, 7.51, 2.17], [2.29, 7.17, 11.48], [1.79, 6.3, 3.56], [3.98, 5.89, 9.75], [5.33, 0.08, 4.77], [7.62, 1.88, 4.62]], "W": [[11.01, 2.29, 4.42], [3.84, 10.47, 8.95], [11.58, 10.02, 6.81], [5.71, 3.15, 1.36], [10.24, 4.89, 3.19], [9.99, 0.72, 10.87], [6.78, 10.66, 8.37], [8.25, 9.58, 2.33], [8.09, 8.08, 9.3], [1.64, 1.34, 2.76], [1.12, 8.88, 10.92], [4.73, 7.32, 4.95], [6.74, 1.1, 6.3], [8.27, 0.44, 1.33], [5.66, 7.98, 2.5], [3.41, 8.43, 1.14], [0.79, 11.27, 4.67], [1.84, 2.21, 5.26], [10.82, 7.1, 8.27], [7.22, 2.37, 8.81], [4.61, 10.73, 6.44], [2.37, 0.21, 7.05], [6.67, 6.08, 6.21], [10.18, 9.56, 9.21], [0.05, 1.63, 7.22], [10.67, 0.12, 2.52], [8.15, 7.0, 4.21], [3.29, 10.63, 11.47], [4.34, 1.8, 5.63], [5.93, 6.37, 9.15], [1.22, 4.31, 3.55], [7.41, 7.51, 0.12], [3.52, 7.89, 9.93], [1.06, 0.46, 0.39], [1.31, 10.01, 1.98], [8.32, 2.76, 0.13], [8.6, 2.46, 2.99], [6.15, 0.96, 3.08], [1.53, 8.56, 8.23], [5.65, 3.81, 7.27], [2.56, 8.17, 3.55], [3.58, 4.48, 5.52], [9.8, 5.79, 5.68], [8.7, 5.53, 8.15], [2.71, 9.13, 5.96], [0.58, 2.65, 9.98], [3.75, 2.96, 3.28], [3.74, 5.68, 3.06], [2.97, 1.32, 10.15], [5.64, 9.11, 10.56], [3.97, 1.17, 1.21], [9.72, 7.39, 1.73], [2.72, 3.01, 7.79], [5.8, 10.34, 1.38], [8.08, 10.34, 10.86], [7.38, 4.92, 10.55], [10.33, 7.47, 10.83], [5.41, 8.49, 7.62], [4.83, 1.28, 8.23], [9.62, 3.2, 9.24], [10.55, 9.8, 0.69]], "Zr": [[2.25, 3.55, 0.7], [4.64, 3.77, 10.02], [0.72, 11.28, 9.38], [10.5, 4.92, 11.49], [6.29, 3.8, 4.32], [7.59, 5.24, 1.9], [0.93, 6.65, 1.52], [6.51, 9.8, 4.66], [4.66, 6.07, 0.34], [9.26, 0.34, 7.89], [3.69, 10.91, 3.52], [1.67, 5.61, 9.88], [9.05, 11.56, 4.79], [8.74, 3.19, 6.27], [5.96, 0.73, 10.89], [3.44, 6.24, 7.51], [10.76, 8.98, 3.88], [0.34, 4.46, 7.04], [11.07, 2.6, 1.37], [8.71, 8.71, 6.57], [0.95, 6.89, 5.57]]}}, "density": {"method": "The volume that VASP's r²SCAN gave after the learned potential's quench.", "known_error": "Against 31 measured amorphous metals it was 3% high on average, and its root-mean-square error in a change was 9%.", "g_per_cm3": 14.1}, "resistivity": {"method": "Calculated by the Kubo–Greenwood formula, in r²SCAN without spin, by our plane-wave PAW DFT code, at 500 eV on a shifted 3×3×3 mesh. The formula's delta function is broadened to a half-width of 0.1 eV at 1/e of its height. The conductivity is averaged over the axes. The structure is VASP's relaxed one, with no thermal motion, so the temperature enters only by the Fermi function. Spin–orbit coupling, localisation beyond the cell, and a real sample's impurities, voids and surfaces are left out.", "known_error": "It narrowly missed our bar on 93 measured amorphous metals with under 40% of Mn, Fe and Co. It was about 10% low on average, and the root-mean-square error of the logarithm was 26% (32% among films), against 53% for one constant. By a split made afterwards, the 71 that are based on transition metals give 21% against 28%, with 83% of clearly different pairs in the right order, where our bar is 85%. All ten that measure over 300 µΩ cm came out at 0.4 to 0.7 of that. Only one of the 93 held nitrogen, and none was a boride or phosphide of an early transition metal.", "cautions": ["Some of these results are doubtful; see the notes after them."], "at_300_k_microohm_cm": 189.0, "at_other_broadenings_microohm_cm": {"0.05 eV": 196.0, "0.2 eV": 176.0, "0.4 eV": 164.0}, "notes_on_the_results": {"cautions": ["In this cell, Bragg reflections are stronger than in most of our glasses, and such partial order can lower the resistivity.", "In this cell, the program found no broadening at which the conductivity is level at 300 K.", "Among the checked alloys that were calculated at 100 to 200 µΩ cm, one constant did as well as this method (22%), so a small difference from another such alloy may not be real."]}}, "density_of_states": {"method": "Our sums over the same levels, in r²SCAN without spin, by our plane-wave PAW DFT code, each broadened by exp(−x²/s²) with s = 0.15 eV, and counting both spins.", "known_error": "It wasn't checked against measurements. A measured Sommerfeld coefficient is larger than the bare one, by the electrons' coupling to vibrations and spins.", "at_the_fermi_level_per_ev_and_atom": 0.56}, "run_times": ["r²SCAN ground state and Kubo–Greenwood sums in our DFT code (98 atoms): 246 s on 16 vCPUs (AMD EPYC)."]}